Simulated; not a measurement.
{"formula": "Ge", "space_group": "Fd-3m", "property": "phonon-limited carrier mobility", "of": {"carriers": "holes"}, "method": {"name": "An attempt at the Boltzmann equation with all phonons and electron–phonon matrix elements in PBEsol at the structure given", "program": "ABINIT 10.8.3"}, "caution": "Some of these results are doubtful; see the notes after them.", "values": {"drift_mobility_300K_cm2_per_V_s": null}, "structure": {"origin_choice": 2, "cell": {"a": 5.673}, "sites": [["Ge", "8a", 0.125, 0.125, 0.125]], "relaxed_in": "r²SCAN", "starting_structure": "a measured one from the Crystallography Open Database"}, "measured": ["The measured hole mass is 0.0427 mₑ, light (quoted by Harada et al., Scientific Reports, 2025).", "The measured static permittivity is about 16, at room temperature (quoted by Varma et al., Materials, 2026).", "The measured hole mobility is 1900 cm²/(V s) (quoted on the web site oreilly.com).", "A static permittivity can change greatly with temperature where a phonon is soft.", "Defects scatter too, so a real sample's value tends to lie below a perfect crystal's."], "ground_state": {"method": "r²SCAN", "program": "our DFT code", "energy_above_hull_meV_per_atom": 0, "magnetic_order": "none"}, "notes_on_the_results": {"notes": ["No value is given, since we calculate the scattering in PBEsol, in which this crystal's valence and conduction bands overlap or lie under 0.1 eV apart, or else meet once spin–orbit coupling is added.", "The remaining notes are on the crystal's structure and ground state.", "In r²SCAN, a gap as narrow as this crystal's is often half the real one, or less."], "on_the_method": {"known_error": "It leaves out defects, dopants, polarons and two-phonon scattering, and our tests, in which ten mobilities came out 0.7 to 3.2 times those measured, had no run that failed a check, as this one did."}}, "run_times": {"this_property": ["ABINIT, PBEsol search for band valleys with its ground state (2 atoms): 21 s on 32 vCPUs (AMD EPYC)."]}}